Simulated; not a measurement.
{"subject": "Segregation of Mg in place of Al to the (112)[1-10] symmetric tilt boundary of CuAl2 (θ phase)", "series": ["Guests in place of Al at the (112)[1-10] symmetric tilt boundary of CuAl2 (θ phase), in which the guest changes", "Mg in place of Al at the grain boundaries of CuAl2 (θ phase), in which the boundary changes"], "method": "Plane-wave PAW r²SCAN, at a cutoff of 450 eV, with no spin–orbit coupling, zero-point energy or entropy. The periodic cell has 138 sites and one guest for every 0.83 nm² of the boundary, 9.8 Å from its images. Its size is fixed, and its second boundary, whose atoms are held, is 12.1 Å away. The learned potential PET-MAD proposed forms at the boundary from 124 starts. r²SCAN relaxed 10 of those forms, mostly the likeliest to be lowest. The perfect crystal, in a cell of 96 sites, was searched likewise. Throughout, the perfect crystal included, the guest replaces one Al atom. It may prefer another sort of site, which isn't compared here. A guest beside a vacancy wasn't tried, and a large one may lie lower there. Relaxations ran to 0.015 eV/Å, looser than the program's default, on 6 k-points with a Gaussian smearing of 0.25 eV. Each energy is a single point on 31 k-points, at a smearing of 0.15 eV, with a search for lower electronic states, extrapolated to no smearing. In those the program solves a few k-points and interpolates to the rest, which isn't its default, and the search's trials take a coarser mesh. The other cells' meshes are about as dense. The other methods are such single points on r²SCAN's lowest structures, scaled to their own volume of CuAl2: PBEsol (360 eV, lengths × 1.0011) and RPBE (360 eV, lengths × 1.0199). Neighbours are an element's atoms up to 1.25 times as far as its nearest. A Bader charge is left out where the program warned that the basins are ill-defined. A segregation energy is a form's energy less that of the guest's lowest form in the perfect crystal, so a negative one means that the boundary binds it. Whether the guest would dissolve or precipitate isn't tested.", "known_errors": "In our tests on 6 cases in conducting compounds, twice the area moved the lowest segregation energy by 0.03 eV on average (3% of the mean size, and at most 0.05 eV), and the change in the work of separation by 0.02 eV on average (2% of the mean size, and at most 0.03 eV). Harder searches on other potentials found a form over 0.05 eV lower, in the bulk or at the boundary, in 1 of 20 random cases, and on the faces in 1 of 20. The wider cells were of NiAl, RuAl and TiN, the searches were in those, ZrN and TaN, and neither had a silicide or an antisite.", "lab_check": "Too few measurements could be compared to pass or fail our segregation energies in conducting compounds. Against the only one, a loosely measured free energy in NiAl, r²SCAN bound the guest too strongly, by 438% of the measured size.", "clean_boundary": {"method": "r²SCAN", "crystal": "θ phase", "disorientation_deg": 59.03, "energy_J_m2": 0.232, "excess_volume_A": 0.06, "work_of_separation_J_m2": 2.27, "roomiest_hole_radius_A": 2.33, "roomiest_hole_radius_in_the_bulk_A": 1.85, "repeat_in_coincidence_cells": 2, "found_by": "A search of 14,672 trials on interatomic potentials, ranked by the learned PET-MAD, varied the grains' slide, the boundary's number of atoms and its repeat, at the crystal's composition. r²SCAN relaxed the lowest candidates, and this is the lowest of those that ended soundly, or the simplest that ties with it."}, "in_the_perfect_crystal": [{"form": "in place of Al", "r²SCAN": {"site_without_the_guest": {"neighbours": "4 Cu at a mean 2.56 Å and 11 Al at a mean 3.04 Å", "Voronoi_volume_A3": 15.6}, "guest_to_neighbours_A": {"Cu": [2.63, 2.63, 2.63, 2.63], "Al": [2.85, 2.92, 2.92, 3.04, 3.04, 3.04, 3.04, 3.17, 3.17, 3.24, 3.24]}, "guest_Voronoi_volume_A3": 16.4, "largest_move_of_the_host_A": 0.22, "guest_Bader_charge_e": 1.58}}], "at_the_boundary": [{"form": "in place of Al, 0.9 Å from the plane", "such_places_per_nm2": 1.21, "r²SCAN": {"site_without_the_guest": {"neighbours": "5 Cu at a mean 2.78 Å and 11 Al at a mean 3.05 Å", "Voronoi_volume_A3": 16.0}, "guest_to_neighbours_A": {"Cu": [2.63, 2.7, 2.81, 2.95, 3.01], "Al": [2.76, 2.84, 2.88, 2.93, 3.0, 3.08, 3.09, 3.18, 3.24, 3.28, 3.39]}, "guest_Voronoi_volume_A3": 16.7, "largest_move_of_the_host_A": 0.12, "segregation_energy_eV": -0.37}}, {"form": "in place of Al, 1.1 Å from the plane", "such_places_per_nm2": 1.21, "r²SCAN": {"site_without_the_guest": {"neighbours": "3 Cu at a mean 2.55 Å and 10 Al at a mean 2.98 Å", "Voronoi_volume_A3": 15.9}, "guest_to_neighbours_A": {"Cu": [2.56, 2.7, 2.7, 3.01], "Al": [2.76, 2.92, 2.93, 2.94, 2.98, 3.02, 3.11, 3.12, 3.13, 3.23, 3.41]}, "guest_Voronoi_volume_A3": 16.6, "largest_move_of_the_host_A": 0.23, "segregation_energy_eV": -0.3}}, {"form": "in place of Al, 1.0 Å from the plane (the roomiest site)", "such_places_per_nm2": 1.21, "r²SCAN": {"site_without_the_guest": {"neighbours": "3 Cu at a mean 2.65 Å and 9 Al at a mean 3.03 Å", "Voronoi_volume_A3": 17.6}, "guest_to_neighbours_A": {"Cu": [2.55, 2.76, 2.89], "Al": [2.74, 2.93, 2.94, 3.0, 3.06, 3.11, 3.11, 3.21, 3.27, 3.31, 3.41]}, "guest_Voronoi_volume_A3": 18.4, "largest_move_of_the_host_A": 0.12, "segregation_energy_eV": -0.26}}, {"form": "in place of Al, 2.4 Å from the plane", "such_places_per_nm2": 1.21, "r²SCAN": {"site_without_the_guest": {"neighbours": "5 Cu at a mean 2.64 Å and 10 Al at a mean 3.01 Å", "Voronoi_volume_A3": 15.4}, "guest_to_neighbours_A": {"Cu": [2.61, 2.63, 2.66, 2.74, 2.84], "Al": [2.85, 2.89, 2.94, 2.97, 3.02, 3.03, 3.03, 3.06, 3.22, 3.25]}, "guest_Voronoi_volume_A3": 16.1, "largest_move_of_the_host_A": 0.22, "segregation_energy_eV": -0.24}}, {"form": "in place of Al, 2.8 Å from the plane", "such_places_per_nm2": 1.21, "r²SCAN": {"site_without_the_guest": {"neighbours": "4 Cu at a mean 2.59 Å and 10 Al at a mean 3.00 Å", "Voronoi_volume_A3": 15.8}, "guest_to_neighbours_A": {"Cu": [2.6, 2.64, 2.71, 2.75], "Al": [2.76, 2.9, 2.94, 2.97, 3.02, 3.04, 3.04, 3.09, 3.28, 3.31]}, "guest_Voronoi_volume_A3": 16.8, "largest_move_of_the_host_A": 0.21, "guest_Bader_charge_e": 1.58, "segregation_energy_eV": -0.21}}, {"form": "in place of Al, 2.0 Å from the plane", "such_places_per_nm2": 1.21, "r²SCAN": {"site_without_the_guest": {"neighbours": "4 Cu at a mean 2.54 Å and 9 Al at a mean 3.02 Å", "Voronoi_volume_A3": 15.8}, "guest_to_neighbours_A": {"Cu": [2.58, 2.58, 2.69, 2.73, 3.06], "Al": [2.72, 2.88, 2.96, 2.98, 3.11, 3.13, 3.16, 3.21, 3.32, 3.37]}, "guest_Voronoi_volume_A3": 16.7, "largest_move_of_the_host_A": 0.29, "guest_Bader_charge_e": 1.58, "segregation_energy_eV": -0.2}}, {"form": "in place of Al, 0.7 Å from the plane (the tightest site)", "such_places_per_nm2": 1.21, "r²SCAN": {"site_without_the_guest": {"neighbours": "6 Cu at a mean 2.57 Å and 6 Al at a mean 2.82 Å", "Voronoi_volume_A3": 13.7}, "guest_to_neighbours_A": {"Cu": [2.51, 2.57, 2.64, 2.65, 2.67, 2.89], "Al": [2.74, 2.81, 2.83, 2.87, 2.89, 3.15]}, "guest_Voronoi_volume_A3": 15.0, "largest_move_of_the_host_A": 0.24, "segregation_energy_eV": 0.08}}], "lowest_form": {"segregation_energy_eV": {"r²SCAN": -0.37, "PBEsol": -0.38, "RPBE": -0.36}, "agreement": "The methods agree on the sign. In r²SCAN, PBEsol and RPBE the boundary binds the guest. They span 0.02 eV, or 5% of the largest."}, "cohesion": {"method": "The cell is parted at the weakest cut that was found for the clean boundary (others may be as weak) by 13 Å of vacuum, with a dipole correction, and relaxed. The change in the work of separation is the guest's energy on the faces less that in its lowest form at the boundary (Rice and Wang's measure), so a positive one strengthens it and a negative one embrittles it. This is ideal brittle parting, with no plasticity, and it matters only as far as the guest gathers there. r²SCAN relaxed 4 of the potential's forms on the faces.", "lab_check": "Too few measurements could be compared to pass or fail our changes to cohesion in conducting compounds. r²SCAN had the right sign for 0 of 2 guests that mechanical tests find to strengthen NiAl's boundaries, or for 2 of 2 with the guest left where the cut finds it. No other compound was checked.", "doubts": ["Some of these results are doubtful; see the notes after them."], "with_the_guest_in_its_lowest_form_on_or_just_under_either_face": {"form": "in place of Al, in the outermost plane of a face that ends in Al", "r²SCAN": {"site_without_the_guest": {"neighbours": "2 Cu at a mean 2.59 Å and 4 Al at a mean 2.84 Å"}, "guest_off_that_site_A": 0.37, "guest_to_neighbours_A": {"Cu": [2.63, 2.68], "Al": [2.8, 2.93, 3.17, 3.18]}, "largest_move_of_the_host_A": 0.15, "guest_Bader_charge_e": 1.29, "change_in_work_function_eV": -0.32, "segregation_energy_eV": -0.53}, "change_in_work_of_separation_eV_per_guest": {"r²SCAN": -0.15, "PBEsol": -0.24, "RPBE": -0.08}, "at_this_coverage": {"r²SCAN": {"J_m2": -0.03, "percent_of_the_clean_work": -1.3}}, "agreement": "The methods agree on the sign. In r²SCAN, PBEsol and RPBE it lowers the work of separation of the boundary. They span 0.16 eV, or 67% of the largest."}, "with_the_guest_left_where_that_cut_finds_it": {"form": "in place of Al, 0.5 Å beneath the outermost plane of a face that ends in Al, though open to the vacuum", "r²SCAN": {"site_without_the_guest": {"neighbours": "2 Cu at a mean 2.51 Å and 6 Al at a mean 2.77 Å"}, "guest_off_that_site_A": 0.49, "guest_to_neighbours_A": {"Cu": [2.52, 2.8], "Al": [2.76, 2.81, 2.9, 3.04, 3.21, 3.36]}, "largest_move_of_the_host_A": 0.09, "change_in_work_function_eV": -0.22, "segregation_energy_eV": -0.04}, "change_in_work_of_separation_eV_per_guest": {"r²SCAN": 0.33, "PBEsol": 0.21, "RPBE": 0.3}, "at_this_coverage": {"r²SCAN": {"J_m2": 0.06, "percent_of_the_clean_work": 2.8}}, "agreement": "The methods agree on the sign. In r²SCAN, PBEsol and RPBE it raises the work of this parting, which isn't the easiest. They span 0.12 eV, or 36% of the largest."}, "notes_on_the_results": {"doubts": ["So its faces are metastable, and the value of a guest that disturbs them is unsure by up to about 0.7 eV."]}}, "structure": {"about": "The lowest form at the boundary, relaxed in r²SCAN, in Å, from the guest outwards. The boundary is normal to z.", "cell": [[8.487, 4.875, 0.0], [0.0, 9.75, 0.0], [0.0, 0.0, 24.134]], "atoms": "Mg 0.00 0.00 0.00; Cu 2.25 1.16 0.73; Cu -2.28 1.21 0.80; Al -2.25 0.45 -1.53; Cu -1.55 -2.12 -1.00; Al 1.02 -2.43 -1.06; Al -0.07 2.41 1.57; Al -0.10 -2.50 1.54; Cu -0.06 1.13 -2.72; Al 1.30 2.47 -1.09; Cu -1.11 2.68 -0.78; Al 2.05 -0.17 -2.29; Al 2.63 -1.29 0.98; Al 1.25 -0.06 2.93; Al -2.86 -1.16 0.96; Al -1.41 -0.04 2.96; Al -0.70 -1.26 -3.07; Cu 4.04 -0.32 -0.68; Cu 2.06 2.33 2.90; Cu -2.22 2.35 2.98; Cu 2.01 -2.58 2.94; Cu -2.22 -3.72 0.79; Cu -2.20 -2.51 2.96; Cu -0.10 -3.81 -2.75; Al -0.78 3.54 -3.06; Al 2.87 3.68 0.95; Al -0.02 4.79 0.13; Al -3.52 -1.46 -2.93; Al 2.10 2.42 -3.64; Al 4.21 1.07 2.27; Al -2.13 0.97 -4.31; Al -0.09 2.28 4.37; Al 2.08 -2.63 -3.61; Al -4.21 -2.75 -0.61; Al 0.79 -0.14 -5.02; Al -0.10 -2.61 4.37; Cu 4.20 1.00 -2.81; Al -2.16 -4.57 -1.52; Cu -0.01 2.24 -4.99; Cu 2.02 -1.36 5.01; Al 2.14 4.85 -1.91; Cu -0.01 -2.64 -4.98; Al 4.14 -1.26 3.61; Al -0.09 -0.08 5.66; Cu -2.21 -1.32 5.05; Al 1.25 4.78 2.91; Al 2.79 1.08 5.01; Al -1.44 -4.93 2.97; Al -2.99 1.11 5.04; Al 3.46 -0.21 -4.94; Al -2.14 -1.38 -5.62; Al -2.14 -3.93 -4.31; Cu 2.06 5.99 0.71; Cu 2.03 3.52 4.99; Cu -2.22 3.54 5.05; Al 4.16 3.63 3.61; Al -2.86 -6.13 0.95; Cu 4.23 2.20 -4.95; Al 0.76 4.72 -4.98; Al -2.98 -3.76 5.04; Al -2.14 3.50 -5.65; Al 2.10 2.16 -6.42; Al -0.79 1.01 -7.06; Cu -0.02 -1.44 -7.06; Al 2.09 -2.72 -6.40; Cu 2.01 -0.16 7.09; Al -0.09 4.79 5.66; Cu -2.22 -0.13 7.14; Al 1.22 2.23 7.07; Al 4.14 5.99 2.22; Al -1.44 2.29 7.13; Al 3.44 4.67 -4.95; Al 1.21 -2.66 7.06; Cu 4.21 5.82 -2.82; Al -1.45 -2.58 7.14; Al 4.14 -1.42 6.45; Al -3.64 -6.37 -2.85; Cu -0.01 3.44 -7.08; Al -3.49 0.97 -7.03; Al 4.08 6.76 -0.57; Al 2.11 -0.18 -7.71; Al -0.77 -3.88 -7.06; Al 2.80 5.95 5.01; Cu 4.22 -1.47 -7.03; Al 4.15 3.46 6.43; Al -0.08 -0.22 8.47; Cu 2.01 4.71 7.09; Al -3.49 -3.90 -7.03; Al 4.14 1.12 7.76; Al -2.14 -1.54 -8.46; Cu 4.23 3.41 -7.03; Cu -2.22 -5.00 7.13; Cu 0.00 -0.22 -9.13; Al 2.09 4.70 -7.71; Al -2.14 3.33 -8.47; Al 0.77 2.18 -9.16; Al 2.73 -1.53 8.98; Al 0.76 -2.73 -9.14; Cu -2.21 1.12 9.26; Cu 2.08 0.98 9.31; Al -0.10 4.54 8.45; Cu 4.22 7.08 -4.94; Al -2.88 -1.31 9.24; Al 3.44 2.13 -9.10; Al 2.76 3.38 9.00; Cu 4.23 -0.27 -9.11; Al 3.42 -2.74 -9.11; Al -2.14 0.97 -9.85; Al -0.04 -2.67 9.88; Cu -2.20 -3.79 9.26; Cu -0.03 4.64 -9.19; Al -0.13 2.09 10.16; Al 4.14 5.98 7.76; Al 2.13 -0.39 -10.53; Al -2.16 -3.86 -9.84; Cu 4.22 4.62 -9.10; Al 0.98 -0.42 11.01; Al -0.66 -1.50 -11.08; Cu 2.08 5.82 9.36; Cu -0.04 0.94 -11.37; Al 4.15 1.70 10.53; Al -2.94 -6.22 9.15; Al -0.80 3.28 -11.13; Al 2.09 4.59 -10.52; Cu 3.49 -0.75 11.14; Al -2.11 0.20 11.51; Al -3.64 -1.53 -11.10; Cu -2.08 -2.49 11.42; Al 0.78 4.46 10.98; Cu -0.15 -3.90 -11.38; Al 2.05 2.16 -11.87; Cu 3.21 4.22 11.23; Al 2.02 -2.80 -12.06; Al -2.22 -4.94 11.44; Cu -4.24 -3.96 -11.28; Al 4.24 6.52 10.53; Al -3.54 -6.50 -11.08; Cu 4.24 5.79 -11.28"}, "run_times": ["relaxations with the learned potential PET-MAD, which propose the guest's sites, 3 runs (96 to 138 atoms): 53 to 542 s each on 16 vCPUs (AMD EPYC, Intel Xeon).", "r²SCAN relaxation, 21 runs (96 to 138 atoms): 84 to 1,141 s each on 8 vCPUs (AMD EPYC, AMD EPYC 9755, Intel Xeon).", "r²SCAN single point, with a search for lower electronic states, in the DFT code, 2 runs (96 atoms): 288 to 375 s each on 8 vCPUs (AMD EPYC).", "PBEsol stresses of the perfect crystal, for its lattice, in the DFT code (6 atoms): 51 s on 16 vCPUs (AMD EPYC).", "PBEsol single point, with a search for lower electronic states, in the DFT code, 2 runs (96 atoms): 158 to 177 s each on 8 vCPUs (AMD EPYC).", "RPBE stresses of the perfect crystal, for its lattice, in the DFT code (6 atoms): 49 s on 16 vCPUs (AMD EPYC).", "RPBE single point, with a search for lower electronic states, in the DFT code, 2 runs (96 atoms): 138 to 222 s each on 8 vCPUs (AMD EPYC).", "r²SCAN single point, with a search for lower electronic states, in the DFT code, 3 runs (138 atoms): 32 to 49 s each on one H100.", "r²SCAN single point, with a search for lower electronic states, in the DFT code, 7 runs (138 atoms): 317 to 868 s each on 16 vCPUs (AMD EPYC, Intel Xeon).", "PBEsol single point, with a search for lower electronic states, in the DFT code, 3 runs (138 atoms): 294 to 449 s each on 16 vCPUs (Intel Xeon).", "PBEsol single point, with a search for lower electronic states, in the DFT code (138 atoms): 16 s on one H100.", "RPBE single point, with a search for lower electronic states, in the DFT code, 3 runs (138 atoms): 238 to 482 s each on 16 vCPUs (AMD EPYC 9755, Intel Xeon).", "RPBE single point, with a search for lower electronic states, in the DFT code (138 atoms): 16 s on one H200.", "r²SCAN single point, with a search for lower electronic states, in the DFT code (138 atoms): 51 s on one H200.", "PBEsol single point, with a search for lower electronic states, in the DFT code (138 atoms): 28 s on one H200.", "RPBE single point, with a search for lower electronic states, in the DFT code (138 atoms): 23 s on one H100."]}